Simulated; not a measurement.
{"series": "dissociative adsorption, as the crystal changes (reaction: Zn(CH₃)₂(g) → ZnCH₃* + CH₃*; face: (001)-2×4 with mixed dimers; cover of the other sites: none; site: the two atoms of one dimer)", "what_changes": "the crystal", "about": "These values are gathered from the members' own records, and the series may have further members that aren't given here. A pair of members is compared in the methods that have both. The methods disagree on it if two put it in opposite orders, each by more than any stated margin, and it's otherwise too close to tell if one is within that margin. Signs are counted likewise. A percentage is null where the mean size is within the margin. Agreement between methods doesn't show that they're right.", "quantities": [{"quantity": "the adsorption energy, in eV", "methods_and_checks": ["Plane-wave PAW DFT on slabs in the DFT code, with no zero-point terms. A learned potential proposed the structures, r²SCAN+rVV10 converged them, and any other method is a single point on those. This sort of step missed our check against measurements. Against 3 measured activation energies of hydrides' and HCl's sticking on Si(001) and Ge(001), with zero-point terms added and the lowest of our mechanisms for each, r²SCAN+rVV10 was off by 0.33 eV on average (98% of their mean size), and too low in each. On the same structures the error was 0.26 eV (77%) in HSE06-D3(BJ), 0.21 eV (62%) in rev-vdW-DF2, 0.19 eV (57%) in RPBE. An apparent activation energy of sticking is only a rough measure of the saddle's energy from the gas. RPBE has no dispersion term, so can put a state that dispersion binds, as it does a large adsorbed molecule, far too high. The methods' agreement is therefore also counted without it."], "members": [{"member": "GaP, at the two atoms of one dimer (bare Ga and bare P)", "r²SCAN+rVV10": -0.58, "HSE06-D3(BJ)": -0.67, "rev-vdW-DF2": -0.42, "RPBE": 0.24, "ωB97M-V": -0.57}, {"member": "InP, at the two atoms of one dimer (bare In and bare P)", "r²SCAN+rVV10": -0.6, "HSE06-D3(BJ)": -0.7, "rev-vdW-DF2": -0.41, "RPBE": 0.23, "ωB97M-V": -0.59}], "agreement": {"margin": 0.03, "all methods but RPBE": {"on_each_member's_sign": {"agree": 2, "disagree": 0}, "on_each_pair's_order": {"agree": 0, "disagree": 0, "too_close_to_tell": 1}}, "all methods": {"on_each_member's_sign": {"agree": 0, "disagree": 2}, "on_each_pair's_order": {"agree": 0, "disagree": 0, "too_close_to_tell": 1}}, "HSE06-D3(BJ) against r²SCAN+rVV10": {"on_each_member's_sign": {"agree": 2, "disagree": 0}, "on_each_pair's_order": {"agree": 0, "disagree": 0, "too_close_to_tell": 1}, "mean_difference": -0.095, "mean_absolute_difference_as_percent_of_the_mean_size": 16.1, "mean_absolute_difference_in_changes_between_members_as_percent_of_their_mean_size": null}, "rev-vdW-DF2 against r²SCAN+rVV10": {"on_each_member's_sign": {"agree": 2, "disagree": 0}, "on_each_pair's_order": {"agree": 0, "disagree": 0, "too_close_to_tell": 1}, "mean_difference": 0.175, "mean_absolute_difference_as_percent_of_the_mean_size": 29.7, "mean_absolute_difference_in_changes_between_members_as_percent_of_their_mean_size": null}, "ωB97M-V against r²SCAN+rVV10": {"on_each_member's_sign": {"agree": 2, "disagree": 0}, "on_each_pair's_order": {"agree": 0, "disagree": 0, "too_close_to_tell": 1}, "mean_difference": 0.01, "mean_absolute_difference_as_percent_of_the_mean_size": 1.7, "mean_absolute_difference_in_changes_between_members_as_percent_of_their_mean_size": null}, "RPBE against r²SCAN+rVV10": {"on_each_member's_sign": {"agree": 0, "disagree": 2}, "on_each_pair's_order": {"agree": 0, "disagree": 0, "too_close_to_tell": 1}, "mean_difference": 0.825, "mean_absolute_difference_as_percent_of_the_mean_size": 139.8, "mean_absolute_difference_in_changes_between_members_as_percent_of_their_mean_size": null}}}, {"quantity": "the reaction energy, in eV", "methods_and_checks": ["Plane-wave PAW DFT on slabs in the DFT code, with no zero-point terms. A learned potential proposed the structures, r²SCAN+rVV10 converged them, and any other method is a single point on those. This sort of step missed our check against measurements. Against 3 measured activation energies of hydrides' and HCl's sticking on Si(001) and Ge(001), with zero-point terms added and the lowest of our mechanisms for each, r²SCAN+rVV10 was off by 0.33 eV on average (98% of their mean size), and too low in each. On the same structures the error was 0.26 eV (77%) in HSE06-D3(BJ), 0.21 eV (62%) in rev-vdW-DF2, 0.19 eV (57%) in RPBE. An apparent activation energy of sticking is only a rough measure of the saddle's energy from the gas. RPBE has no dispersion term, so can put a state that dispersion binds, as it does a large adsorbed molecule, far too high. The methods' agreement is therefore also counted without it."], "members": [{"member": "GaP, at the two atoms of one dimer (bare Ga and bare P)", "r²SCAN+rVV10": -1.43, "HSE06-D3(BJ)": -1.55, "rev-vdW-DF2": -1.22, "RPBE": -0.76, "ωB97M-V": -1.42}, {"member": "InP, at the two atoms of one dimer (bare In and bare P)", "r²SCAN+rVV10": -1.17, "HSE06-D3(BJ)": -1.29, "rev-vdW-DF2": -0.97, "RPBE": -0.59, "ωB97M-V": -1.19}], "agreement": {"margin": 0.03, "all methods but RPBE": {"on_each_member's_sign": {"agree": 2, "disagree": 0}, "on_each_pair's_order": {"agree": 1, "disagree": 0}}, "all methods": {"on_each_member's_sign": {"agree": 2, "disagree": 0}, "on_each_pair's_order": {"agree": 1, "disagree": 0}}, "HSE06-D3(BJ) against r²SCAN+rVV10": {"on_each_member's_sign": {"agree": 2, "disagree": 0}, "on_each_pair's_order": {"agree": 1, "disagree": 0}, "mean_difference": -0.12, "mean_absolute_difference_as_percent_of_the_mean_size": 9.2, "mean_absolute_difference_in_changes_between_members_as_percent_of_their_mean_size": 0.0}, "rev-vdW-DF2 against r²SCAN+rVV10": {"on_each_member's_sign": {"agree": 2, "disagree": 0}, "on_each_pair's_order": {"agree": 1, "disagree": 0}, "mean_difference": 0.205, "mean_absolute_difference_as_percent_of_the_mean_size": 15.8, "mean_absolute_difference_in_changes_between_members_as_percent_of_their_mean_size": 3.8}, "ωB97M-V against r²SCAN+rVV10": {"on_each_member's_sign": {"agree": 2, "disagree": 0}, "on_each_pair's_order": {"agree": 1, "disagree": 0}, "mean_difference": -0.005, "mean_absolute_difference_as_percent_of_the_mean_size": 1.2, "mean_absolute_difference_in_changes_between_members_as_percent_of_their_mean_size": 11.5}, "RPBE against r²SCAN+rVV10": {"on_each_member's_sign": {"agree": 2, "disagree": 0}, "on_each_pair's_order": {"agree": 1, "disagree": 0}, "mean_difference": 0.625, "mean_absolute_difference_as_percent_of_the_mean_size": 48.1, "mean_absolute_difference_in_changes_between_members_as_percent_of_their_mean_size": 34.6}}}]}